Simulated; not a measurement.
{"material": "amorphous SiO₂/largely crystalline HfO₂ with an oxide layer of 50% Ba and 50% Y", "family": "dipole layers between amorphous silica and largely crystalline hafnia", "design": {"dopant": "Y", "codopant": "Ba", "share": 50}, "added_cations_1e14_per_cm2": {"Ba": 3.63, "Y": 3.63}, "method": "Learned potentials made this structure. NEP89 quenched the two films, and PET-MAD relaxed them, and then, with every mass set to 25 u, melted the middle of the stack at 5000 K, held it at 3200 K for 4.5 ps, cooled it to 1400 K in 9 ps and then to 100 K, and relaxed it. r²SCAN at 500 eV (PAW, Γ point, dipole correction) then relaxed it for up to 12 steps, towards 0.12 eV/Å. Atoms tagged 0 stayed where the potentials put them, and those tagged 2 moved as one body. The undoped stacks' and crystalline oxides' values were calculated beforehand in the DFT code, with the same PAW files. A threshold shift is the vacuum step of a blank, which is the same stack with a layer of HfO₂, less this stack's.", "check_against_measurements": "This method missed its check: for six elements, differences between mean shifts were 0.32 V off, where 0.25 was allowed and predicting no change gives 0.44. That supports a large change's direction, and not its size. The other quantities are unchecked. No measured shift was compared for Ba. Measured with Y alone, in other stacks: −0.14 V for 0.1 nm of its oxide, and −0.22 V for 0.7 nm (Zheng et al., IEEE Transactions on Electron Devices, 2022).", "limits": "There is no silicon channel, gate metal or fixed charge, and the layer was put at the interface by hand. The potentials have no explicit long-range electrostatics. PET-MAD's energies favour large dipoles more than r²SCAN's do, so it probably exaggerates differences between layers. The slab's free faces can set its gap. The melt's height is fixed by an assumed volume for each oxide, which the added thickness mostly repeats.", "note": "This is one small glass. Its step scatters from glass to glass by 0.6 to 1.2 V, depending on the layer, so only the mean of many is a prediction. A state's shares are as the DFT code divides it among the atoms, and another division would give other shares.", "zero_of_the_shifts": "The blank only adds HfO₂ to HfO₂, which should shift nothing, yet its vacuum step lies 0.26 ± 0.05 V from that of the stack with no layer, for an unknown cause. So the zero of these shifts is unsure by about that much, and those from the blank were mostly more negative than the measured ones.", "threshold_shift_of_all_cells_V": {"mean": -1.091, "standard_error": 0.063, "cells": 128, "mean_from_the_stack_with_no_layer": -0.827}, "r2SCAN": {"vacuum_step_hafnia_less_silica_eV": -0.823, "slab_gap_eV": 4.407, "highest_filled_state_shares": {"Si": 0.0, "O": 0.89, "Hf": 0.04, "Y": 0.0, "Ba": 0.06}, "lowest_empty_state_shares": {"Si": 0.07, "O": 0.51, "Hf": 0.36, "Y": 0.03, "Ba": 0.03}, "threshold_shift_V": -0.96, "largest_force_left_eV_per_angstrom": 0.084, "dopants": {"Ba": {"effective_coordination_number": 5.96, "oxygen_bond_angstrom": 2.752, "share_of_its_oxygens_on_Si": 0.58, "share_of_its_oxygens_on_Hf": 0.47}, "Y": {"effective_coordination_number": 5.17, "oxygen_bond_angstrom": 2.254, "share_of_its_oxygens_on_Si": 0.47, "share_of_its_oxygens_on_Hf": 0.47}}, "Si_O_Si_bridges": 42, "oxygens_on_one_Si": 12, "O_O_bonds": 0}, "structure_from_the_learned_potentials": {"cell_angstrom": [10.5, 10.5, 30.0], "elements": "Si Si Si O O Si O Si O O O O O Si O Si O Si O O O Si O O Si O O O O O Si Si Si O Si Si O Si O O O O Si O Si O O O O O Si Si O O O Si Si O O O Si O O Si O O O O O O O O O O Hf O Hf Hf Hf O O Hf O O O O O O Hf Hf O Hf Hf O O Hf Hf O O Hf Hf Hf O O O Hf O Hf O Hf Hf O O O O O Hf O O Hf O O O O O O O O O O Hf O O O O O Hf O O Hf O O O Hf O Y Ba Ba O O O O Y Ba O Y O O O Ba Y O", "tags": "011111111000010101011101111100100011001111100111110000000001000010010111211122221121122112212122121221212111221211121122111121211211222121222221111111111111111111", "positions_angstrom": [[6.223, 4.49, 6.803], [6.22, 4.714, 9.925], [9.142, 4.329, 11.43], [4.136, 2.742, 12.685], [0.456, 7.34, 14.442], [1.343, 5.52, 10.819], [1.119, 4.91, 9.353], [0.749, 8.582, 13.511], [0.407, 8.637, 11.884], [4.187, 0.811, 6.152], [7.568, 8.087, 6.254], [6.368, 3.982, 8.331], [7.666, 4.291, 6.055], [7.301, 7.765, 14.138], [9.73, 7.758, 7.735], [3.577, 1.339, 12.055], [4.166, 2.169, 8.346], [6.256, 3.68, 17.11], [9.373, 4.705, 7.989], [10.309, 5.52, 11.471], [4.123, 0.083, 12.99], [3.509, 9.153, 12.492], [4.89, 8.663, 6.607], [2.407, 8.764, 13.634], [8.89, 10.307, 13.597], [5.872, 6.281, 10.392], [6.531, 8.939, 10.834], [6.368, 0.758, 18.864], [3.679, 10.112, 8.446], [10.27, 10.38, 7.463], [6.926, 9.379, 9.294], [9.988, 9.17, 8.477], [6.169, 7.696, 7.063], [6.127, 0.39, 8.628], [5.942, 7.511, 11.473], [4.017, 4.239, 11.95], [9.416, 6.224, 5.706], [9.2, 7.764, 6.2], [9.773, 3.275, 10.343], [2.431, 4.595, 11.613], [6.32, 8.514, 15.212], [2.741, 9.4, 11.075], [1.449, 8.559, 10.607], [8.571, 9.499, 9.154], [10.389, 3.931, 9.002], [6.802, 6.992, 12.77], [9.145, 3.741, 12.918], [7.619, 4.548, 10.84], [1.907, 7.003, 10.604], [8.285, 8.838, 13.435], [9.216, 4.729, 6.359], [3.746, 9.859, 6.826], [6.428, 7.874, 8.686], [5.076, 3.48, 6.197], [2.205, 9.547, 6.285], [0.645, 10.102, 6.13], [0.906, 2.618, 6.46], [0.977, 9.071, 9.097], [0.717, 1.18, 5.658], [4.938, 3.967, 10.588], [3.995, 2.358, 6.726], [5.842, 6.102, 6.765], [2.51, 2.918, 6.334], [4.596, 0.791, 9.109], [4.357, 1.056, 10.656], [0.59, 2.769, 8.08], [10.373, 3.712, 5.783], [4.563, 7.991, 12.191], [10.183, 8.895, 5.434], [7.94, 6.608, 15.074], [0.43, 2.212, 15.235], [4.68, 5.225, 12.97], [9.807, 4.634, 22.743], [8.052, 3.289, 20.615], [8.076, 4.799, 19.183], [1.092, 5.534, 17.174], [1.058, 0.498, 23.036], [6.307, 8.407, 24.133], [2.803, 3.16, 24.136], [6.307, 9.881, 22.744], [4.604, 3.313, 20.573], [9.851, 2.273, 20.392], [6.307, 1.908, 22.551], [1.109, 8.535, 20.711], [4.597, 6.01, 20.906], [4.555, 1.864, 24.508], [1.057, 1.869, 24.509], [4.622, 0.772, 20.858], [6.332, 2.081, 20.439], [9.807, 3.162, 24.136], [2.808, 9.884, 22.75], [9.768, 7.464, 20.398], [6.304, 3.159, 24.135], [8.991, 6.573, 18.588], [1.057, 7.117, 24.509], [9.81, 8.411, 24.138], [4.557, 10.035, 19.064], [2.807, 1.911, 22.55], [4.478, 10.267, 17.045], [4.557, 0.497, 23.035], [4.555, 5.745, 23.029], [8.082, 10.001, 19.227], [6.31, 7.157, 22.546], [2.994, 6.141, 18.926], [8.053, 1.864, 24.507], [1.131, 10.027, 19.201], [6.265, 6.075, 18.879], [2.83, 2.218, 20.455], [8.058, 7.114, 24.502], [1.056, 5.75, 23.033], [6.275, 7.415, 20.458], [1.053, 4.311, 24.562], [8.074, 5.984, 20.898], [1.01, 0.794, 20.852], [2.834, 3.555, 18.746], [4.555, 4.305, 24.557], [1.222, 4.813, 18.978], [8.229, 0.608, 14.84], [9.813, 1.913, 22.552], [2.808, 8.409, 24.136], [2.809, 8.818, 18.861], [8.071, 0.784, 20.881], [1.155, 10.147, 17.123], [9.723, 1.04, 18.75], [8.055, 4.306, 24.558], [7.999, 8.553, 20.697], [9.809, 9.883, 22.749], [9.875, 8.99, 19.053], [0.913, 6.036, 20.627], [6.306, 4.631, 22.744], [2.836, 7.472, 20.449], [1.111, 3.297, 20.596], [4.558, 7.112, 24.502], [2.806, 7.16, 22.549], [9.818, 7.163, 22.55], [2.859, 0.879, 18.974], [8.056, 5.746, 23.031], [9.853, 3.873, 18.869], [2.804, 4.633, 22.747], [8.057, 0.495, 23.036], [4.559, 9.554, 24.56], [8.056, 9.555, 24.561], [1.059, 9.559, 24.566], [4.519, 4.804, 19.148], [6.203, 2.391, 16.155], [6.425, 0.099, 16.177], [2.368, 7.742, 16.477], [6.63, 4.226, 13.923], [4.587, 8.562, 20.612], [7.59, 4.626, 16.944], [0.0, 9.982, 14.118], [4.865, 4.512, 17.048], [0.193, 1.982, 13.065], [2.942, 1.849, 16.53], [1.991, 1.45, 12.084], [7.37, 7.322, 17.172], [9.094, 0.754, 12.351], [8.154, 9.686, 17.155], [6.366, 3.433, 18.758], [10.044, 5.043, 15.383], [9.926, 0.627, 16.439], [6.335, 8.691, 18.738]]}, "structure_after_r2SCAN": {"cell_angstrom": [10.5, 10.5, 30.0], "elements": "Si Si Si O O Si O Si O O O O O Si O Si O Si O O O Si O O Si O O O O O Si Si Si O Si Si O Si O O O O Si O Si O O O O O Si Si O O O Si Si O O O Si O O Si O O O O O O O O O O Hf O Hf Hf Hf O O Hf O O O O O O Hf Hf O Hf Hf O O Hf Hf O O Hf Hf Hf O O O Hf O Hf O Hf Hf O O O O O Hf O O Hf O O O O O O O O O O Hf O O O O O Hf O O Hf O O O Hf O Y Ba Ba O O O O Y Ba O Y O O O Ba Y O", "tags": "011111111000010101011101111100100011001111100111110000000001000010010111211122221121122112212122121221212111221211121122111121211211222121222221111111111111111111", "positions_angstrom": [[6.223, 4.49, 6.803], [6.128, 4.713, 9.893], [9.064, 4.389, 11.353], [4.048, 2.761, 12.671], [0.578, 7.162, 14.281], [1.292, 5.538, 10.782], [1.126, 4.897, 9.324], [0.806, 8.445, 13.408], [0.454, 8.537, 11.795], [4.187, 0.811, 6.152], [7.568, 8.087, 6.254], [6.368, 3.982, 8.331], [7.666, 4.291, 6.055], [7.44, 7.657, 13.856], [9.73, 7.758, 7.735], [3.573, 1.359, 11.976], [4.166, 2.169, 8.346], [6.496, 3.497, 16.702], [9.373, 4.705, 7.989], [10.221, 5.588, 11.349], [4.063, 0.119, 12.963], [3.535, 9.164, 12.432], [4.89, 8.663, 6.607], [2.444, 8.718, 13.543], [9.001, 10.191, 13.283], [5.739, 6.282, 10.28], [6.488, 8.958, 10.79], [6.659, 0.598, 18.372], [3.679, 10.112, 8.446], [10.27, 10.38, 7.463], [6.923, 9.401, 9.272], [9.988, 9.17, 8.477], [6.169, 7.696, 7.063], [6.127, 0.39, 8.628], [5.906, 7.503, 11.361], [3.893, 4.262, 11.951], [9.416, 6.224, 5.706], [9.2, 7.764, 6.2], [9.745, 3.288, 10.331], [2.284, 4.563, 11.64], [6.49, 8.376, 14.953], [2.797, 9.372, 10.998], [1.504, 8.524, 10.55], [8.571, 9.499, 9.154], [10.389, 3.931, 9.002], [6.828, 6.876, 12.547], [9.082, 3.744, 12.806], [7.543, 4.568, 10.773], [1.966, 6.967, 10.522], [8.359, 8.738, 13.087], [9.216, 4.729, 6.359], [3.746, 9.859, 6.826], [6.428, 7.874, 8.686], [5.076, 3.48, 6.197], [2.205, 9.547, 6.285], [0.645, 10.102, 6.13], [0.906, 2.618, 6.46], [0.977, 9.071, 9.097], [0.717, 1.18, 5.658], [4.848, 3.991, 10.598], [3.995, 2.358, 6.726], [5.842, 6.102, 6.765], [2.51, 2.918, 6.334], [4.596, 0.791, 9.109], [4.471, 1.058, 10.663], [0.59, 2.769, 8.08], [10.373, 3.712, 5.783], [4.604, 8.009, 12.185], [10.183, 8.895, 5.434], [8.129, 6.483, 14.726], [0.567, 2.102, 14.819], [4.491, 5.288, 12.965], [10.1, 4.441, 22.278], [8.33, 3.099, 20.146], [8.372, 4.602, 18.73], [1.47, 5.261, 16.721], [1.352, 0.306, 22.571], [6.6, 8.215, 23.668], [3.096, 2.968, 23.67], [6.6, 9.688, 22.279], [4.896, 3.138, 20.155], [10.149, 2.096, 19.947], [6.6, 1.716, 22.086], [1.388, 8.357, 20.252], [4.909, 5.828, 20.442], [4.848, 1.672, 24.043], [1.35, 1.676, 24.043], [4.916, 0.586, 20.394], [6.608, 1.898, 19.984], [10.1, 2.97, 23.671], [3.102, 9.691, 22.285], [10.065, 7.27, 19.938], [6.597, 2.967, 23.67], [9.352, 6.343, 18.121], [1.35, 6.924, 24.044], [10.103, 8.219, 23.672], [4.81, 9.845, 18.632], [3.1, 1.719, 22.085], [4.698, 10.061, 16.633], [4.85, 0.305, 22.57], [4.848, 5.553, 22.564], [8.38, 9.832, 18.812], [6.603, 6.965, 22.081], [3.284, 5.96, 18.485], [8.346, 1.672, 24.042], [1.414, 9.847, 18.729], [6.603, 5.918, 18.426], [3.129, 2.037, 20.0], [8.351, 6.922, 24.037], [1.349, 5.558, 22.568], [6.558, 7.238, 20.012], [1.346, 4.119, 24.097], [8.378, 5.794, 20.433], [1.288, 0.611, 20.388], [3.161, 3.368, 18.302], [4.849, 4.113, 24.092], [1.54, 4.611, 18.538], [8.342, 0.552, 14.473], [10.106, 1.721, 22.087], [3.101, 8.217, 23.67], [3.081, 8.625, 18.403], [8.345, 0.604, 20.436], [1.429, 10.048, 16.68], [9.982, 0.858, 18.324], [8.348, 4.114, 24.093], [8.295, 8.358, 20.246], [10.102, 9.691, 22.284], [10.152, 8.797, 18.595], [1.221, 5.855, 20.186], [6.599, 4.438, 22.278], [3.102, 7.292, 19.999], [1.415, 3.114, 20.148], [4.852, 6.92, 24.037], [3.099, 6.968, 22.084], [10.111, 6.97, 22.084], [3.137, 0.696, 18.528], [8.349, 5.553, 22.566], [10.16, 3.678, 18.427], [3.097, 4.441, 22.282], [8.35, 0.303, 22.57], [4.852, 9.362, 24.095], [8.349, 9.363, 24.096], [1.352, 9.367, 24.1], [4.814, 4.633, 18.718], [6.289, 2.225, 15.756], [6.647, -0.019, 15.885], [2.778, 7.415, 16.037], [6.584, 4.286, 13.748], [4.856, 8.375, 20.168], [7.898, 4.316, 16.516], [0.022, 9.805, 13.96], [5.191, 4.458, 16.601], [0.182, 2.021, 12.697], [3.15, 1.609, 16.023], [2.006, 1.437, 11.797], [7.73, 7.257, 16.801], [9.283, 0.584, 12.011], [8.446, 9.506, 16.734], [6.592, 3.266, 18.337], [10.206, 4.832, 15.143], [10.15, 0.47, 16.034], [6.616, 8.547, 18.327]]}, "run_times": ["melt and quench of 2 cells with the learned potential PET-MAD, 64 runs (162 atoms): 2,029 to 4,530 s each on 4 vCPUs (AMD EPYC, Intel Xeon).", "r²SCAN relaxation, 128 runs (162 atoms): 105 to 1,453 s each on 16 vCPUs (AMD EPYC, Intel Xeon).", "HSE06 single point, 4 runs (162 atoms): 361 to 460 s each on 16 vCPUs (AMD EPYC)."]}